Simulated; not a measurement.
{"formula": "Sr2AcBiO6", "space_group": "P2_1/c", "property": "Bader charges", "method": {"name": "r²SCAN, with Bader's analysis of the density", "program": "our DFT code", "known_error": "In our tests on over 100 crystals, our DFT code's and VASP's mean charges of an element differed by 0.01 e in the median, and by about 0.3 e at most, in perchlorates, where our DFT code's match a calculation with all the electrons."}, "notes": ["A Bader charge is not an oxidation state: in a salt it's usually smaller, and in an alloy it also counts how the atoms share the space.", "Our own script averages the atoms' charges, and gives any maximum of the density on a bond between two like atoms of a non-metal or metalloid to those atoms.", "The values leave out spin–orbit coupling.", "The remaining notes are on the crystal's structure and ground state.", "The gap in r²SCAN is typically 20 to 30% too narrow, by our tests."], "structure": {"cell": {"a": 6.029, "b": 6.278, "c": 10.549, "beta": 124.57}, "sites": [["Sr", "4e", 0.239, 0.0497, 0.7542], ["Bi", "2a", 0, 0, 0], ["Ac", "2d", 0.5, 0, 0.5], ["O", "4e", 0.1045, 0.2218, 0.4291], ["O", "4e", 0.2315, 0.6814, 0.4475], ["O", "4e", 0.3429, 0.0581, 0.2273]], "relaxed_in": "r²SCAN", "starting_structure": "a calculated one from the Alexandria database"}, "values": {"mean_charges_e": {"Sr": 1.62, "Bi": 2.57, "Ac": 2.24, "O": -1.34}, "mean_basin_volumes_Å3": {"Sr": 17.4, "Bi": 12.7, "Ac": 21.5, "O": 15.9}}, "ground_state": {"method": "r²SCAN", "program": "our DFT code", "energy_above_hull_meV_per_atom": 10, "magnetic_order": "none"}, "run_times": {"this_property": ["Our DFT code, r²SCAN single point with Bader charges (20 atoms, 120 k-points): 19 s on 16 vCPUs (Intel Xeon)."]}}